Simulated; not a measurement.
{"formula": "Rb2ZnGeSe4", "space_group": "I-42m", "property": "band gap under pressure", "method": {"name": "r²SCAN+rVV10, from cells of slightly less and more volume with the shape and atoms relaxed, at 0 K", "program": "dft", "known_error": "In our tests of r²SCAN on nine mostly stiff crystals without moments, the gap's dE/d ln V was on average 1.0 eV from the measured one and its dE/dP 7 meV per GPa, though a soft crystal's error per GPa can be many times that."}, "notes": ["The remaining notes are on the crystal's structure and ground state.", "The gap in r²SCAN+rVV10 is typically 20 to 30% too narrow, by our tests."], "caution": "Some of these results are doubtful; see the notes after them.", "values": {"gap_slope_with_pressure_meV_per_GPa": -53.5, "gap_slope_with_log_volume_eV": 1.43, "least_direct_gap_slope_with_log_volume_eV": 0.37, "hydrostatic_bulk_modulus_GPa": 26.8}, "structure": {"cell": {"a": 8.183, "c": 6.58}, "sites": [["Rb", "4c", 0, 0.5, 0], ["Zn", "2a", 0, 0, 0], ["Ge", "2b", 0, 0, 0.5], ["Se", "8i", 0.156, 0.156, 0.2638]], "relaxed_in": "r²SCAN+rVV10", "starting_structure": "a calculated one, made by putting other elements into a structure from the Materials Project or the Crystallography Open Database and relaxing it with the learned potential PET-OMat"}, "ground_state": {"method": "r²SCAN+rVV10", "program": "dft", "energy_above_hull_meV_per_atom": 7, "band_gap_eV": 2.04, "magnetic_order": "none"}, "notes_on_the_results": {"notes": ["With 2% less and more volume (steps of 0.02 in ln V), and the shape and atoms relaxed, the pressure changes by +0.56 and −0.51 GPa, which is a bulk modulus of 26.8 GPa. Each 1% of volume changes a by 0.40% and c by 0.20%.", "The r²SCAN+rVV10 gap changes by −29 meV when squeezed and by +28 meV when stretched, so dE/d ln V is 1.43 eV and dE/dP is −53.5 meV per GPa.", "The least direct gap changes by −7 meV when squeezed and by +8 meV when stretched, so its dE/d ln V is 0.37 eV and its dE/dP is −13.7 meV per GPa.", "A slope of under 1 eV in the volume is within the method's error, so even its sign is unsure."]}, "run_times": {"this_property": ["r²SCAN+rVV10 relaxation in a fixed cell, 5 runs (8 atoms, 192 k-points): from 4 s to 16 s (both of those: 1 step) on 16 vCPUs, summing to 50 s.", "r²SCAN+rVV10 single point with band energies, 3 runs (8 atoms, 45 k-points, bands at 25 k-points): 12 to 17 s each on 4 vCPUs (Intel Xeon), summing to 41 s.", "Together these used 16 vCPU-minutes."]}}